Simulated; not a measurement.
{"formula": "La5In4Al", "space_group": "P4/mmm", "property": "electric field gradients and quadrupole couplings", "method": {"name": "r²SCAN", "program": "dft", "known_error": "In our tests on 74 crystals, 83 quadrupole couplings of various elements lay typically 10% from the measured ones, and within 25% four times in five, though small ones can be far off."}, "notes": ["The gradients are for atoms at rest. Vzz is the tensor's principal value of largest size. A coupling is the size of eQVzz/h, for the isotope's tabulated quadrupole moment Q (Stone, IAEA, INDC(NDS)-0833, 2021). A site's number counts its element's sites in the structure's order.", "Spin–orbit coupling is left out, which can move the gradients at and beside In. In our tests it moved some heavy elements' by next to nothing, and Bi's in Bi₂Se₃ by over half."], "caution": "Some of these results are doubtful; see the notes after them.", "structure": {"cell": {"a": 3.91, "c": 19.834}, "sites": [["La", "1a", 0, 0, 0], ["La", "2g", 0, 0, 0.2042], ["La", "2g", 0, 0, 0.4066], ["In", "2h", 0.5, 0.5, 0.1022], ["In", "2h", 0.5, 0.5, 0.3054], ["Al", "1d", 0.5, 0.5, 0.5]], "relaxed_in": "r²SCAN", "starting_structure": "a calculated one from the Alexandria database"}, "values": {"sites": {"La1": {"Vzz_1e21_V_per_m2": -0.93, "asymmetry": 0.0, "isotope": "139La", "quadrupole_coupling_size_MHz": 4.63, "highest_NQR_line_MHz": 0.991}, "La2": {"Vzz_1e21_V_per_m2": -0.8, "asymmetry": 0.0, "isotope": "139La", "quadrupole_coupling_size_MHz": 3.97, "highest_NQR_line_MHz": 0.851}, "La3": {"Vzz_1e21_V_per_m2": 0.95, "asymmetry": 0.0, "isotope": "139La", "quadrupole_coupling_size_MHz": 4.74, "highest_NQR_line_MHz": 1.01}, "In1": {"Vzz_1e21_V_per_m2": -1.41, "asymmetry": 0.0, "isotope": "115In", "quadrupole_coupling_size_MHz": 26.3, "highest_NQR_line_MHz": 4.38}, "In2": {"Vzz_1e21_V_per_m2": 0.07, "asymmetry": 0.0, "isotope": "115In", "quadrupole_coupling_size_MHz": 1.31, "highest_NQR_line_MHz": 0.218}, "Al": {"Vzz_1e21_V_per_m2": -0.01}}}, "ground_state": {"method": "r²SCAN", "program": "dft", "energy_above_hull_meV_per_atom": 34, "magnetic_order": "none"}, "notes_on_the_results": {"notes": ["By Löwdin's projections, Al's p orbital along the axis of Vzz holds 0.71 electrons, and the two across it 0.71 each on average. These counts move charge from anions to cations, so they compare only between sites with like neighbours, and to about 0.03 electron. In our tests an imbalance of under 0.2 electron followed the gradient poorly.", "At La1, La2, La3, In1 and In2, a coarser mesh of k-points may change the gradient by up to a quarter, or by 0.04 × 10²¹ V/m² where it is small.", "At Al the asymmetry comes out as 0.00, with Vzz along c, and 27Al's coupling and highest NQR line as 0.023 and 0.007 MHz. Only Vzz is given as a value, and it shows only that the gradient is near zero, since in a metal so small a one may be mostly the k-mesh's noise."]}, "run_times": {"this_property": ["r²SCAN single point with electric field gradients, 2 runs (10 atoms): 12 s (676 k-points) and 18 s (1,350 k-points) on 16 vCPUs (AMD EPYC).", "r²SCAN single point (10 atoms, 324 k-points): 30 s on 4 vCPUs (AMD EPYC).", "Together these used 10 vCPU-minutes."]}}